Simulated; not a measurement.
{"formula": "CaCuMg6O8", "space_group": "P4/mmm", "property": "band gap", "method": {"name": "HSE06, without phonons or spin–orbit coupling", "program": "dft", "known_error": "In our tests on nine magnetic oxides of copper, HSE06's gap was always wider than the measured one, by 1.4 eV on average."}, "notes": ["Whether the gap is direct is left open, since the calculated cell is nearly 8 copies of a smaller one, whose bands it folds together.", "The remaining notes are on the crystal's structure and ground state.", "Without a U, r²SCAN can turn an insulating oxide or halide with moments into a metal.", "r²SCAN can give a metal moments that are too large, or that the real one lacks, and can choose the wrong order."], "caution": "The crystal's structure or ground state is in some doubt; see the notes after the results.", "values": {"band_gap_eV": 0.81, "gap_type": null, "least_direct_gap_eV": null, "sizes_of_the_largest_moments_within_atomic_spheres_μB": {"Cu": 0.77}}, "structure": {"cell": {"a": 4.324, "c": 8.505}, "sites": [["Ca", "1a", 0, 0, 0], ["Cu", "1c", 0.5, 0.5, 0], ["Mg", "1b", 0, 0, 0.5], ["Mg", "1d", 0.5, 0.5, 0.5], ["Mg", "4i", 0, 0.5, 0.2537], ["O", "2e", 0, 0.5, 0.5], ["O", "2f", 0, 0.5, 0], ["O", "2g", 0, 0, 0.2647], ["O", "2h", 0.5, 0.5, 0.2498]], "relaxed_in": "r²SCAN", "starting_structure": "a calculated one from the Materials Project"}, "ground_state": {"method": "r²SCAN", "program": "dft", "energy_above_hull_meV_per_atom": 100, "band_gap_eV": 0.0, "magnetic_order": "ferromagnetic", "kind_of_order_is_decided_in_this_method": false}, "notes_on_the_results": {"notes": ["The structure was relaxed as a metal's, since r²SCAN leaves it no gap.", "The remaining notes are on the crystal's structure and ground state.", "The magnetic order is undecided, since the lowest states are too close to rank with confidence.", "The Cu ions lie on a symmetry axis and, by a rough count from the net moment, may have their d level partly filled, and no run started from a Jahn–Teller distortion that alternates from ion to ion. So r²SCAN could have missed a gap that needs such a distortion, or an order of the orbitals or charges.", "The ground state's Fermi level lies about 1.1 eV below a gap of about 1.9 eV, with 1 hole between them for every 16 atoms."]}, "run_times": {"this_property": ["HSE06 single point, 2 runs (16 atoms, 128 k-points, spin-polarised): 35 to 70 s each on 16 vCPUs (AMD EPYC).", "PBEsol+U single point, 2 runs (16 atoms, 18 k-points, spin-polarised): 7 to 9 s each on 4 vCPUs (AMD EPYC).", "PBEsol+U search for the lowest filling of the orbitals (16 atoms, 18 k-points, spin-polarised, light settings): 5 s on 4 vCPUs (AMD EPYC).", "HSE06 single point with band energies (16 atoms, 128 k-points, bands at 3 k-points, spin-polarised): 45 s on 16 vCPUs (AMD EPYC).", "Together these used 41 vCPU-minutes."]}}